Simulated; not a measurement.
{"formula": "TiMoFe4", "space_group": "F-43m", "property": "magnetic ground state among collinear orders", "method": {"name": "r²SCAN", "program": "dft", "known_error": "On metals of V to Ni other than oxides and halides in our tests, it told rightly whether a magnet has a net moment or is an antiferromagnet in 82 of 96, made strong magnets' net moments 14% too large on average, and gave moments to 13 of 22 that have no magnetic order. Its competing phases and elements may have used any of our builds. Put on one zero, their energies agreed within 0.13 meV per atom in nine of ten, but about one magnetic run in fifty ended in another state."}, "notes": ["The moments are spins alone, and a site's is that within a sphere whose radius is about 0.4 of its atom's shortest bond.", "The polarisation is averaged over about 0.1 eV.", "Moments that are too large can reverse the polarisation's sign, as they do in iron.", "r²SCAN puts the magnetic metals Cr, Fe and Co too low in energy beside many of their compounds, so one that has been made can seem unstable, most of all where that element is among its competing phases.", "In our tests r²SCAN made most magnetic metals' net moments too large, a few by over half. A weak moment can be several times too large, and even a large one may not be real."], "caution": "Some of these results are doubtful; see the notes after them.", "values": {"magnetic_order": "ferromagnetic", "kind_of_order_is_decided_in_this_method": true, "net_moment_μB_per_formula_unit": 9.44, "magnetisation_T": 1.4, "site_moments_μB": {"Ti": -0.42, "Mo": 0.25, "Fe": 2.55}, "spin_polarisation_at_fermi_level_percent": 44, "list_of_orders": [{"order": "parallel spins", "energy_meV_per_magnetic_atom": 0}, {"order": "spins opposed in 1/4 of the Fe–Fe pairs at 2.40 Å and half at 4.16 Å", "energy_meV_per_magnetic_atom": 32}, {"order": "spins opposed in 1/3 of the Fe–Fe pairs at 2.40 Å and 2/3 at 4.16 Å", "energy_meV_per_magnetic_atom": 114}, {"order": "spins opposed in 2/3 of the Fe–Fe pairs at 2.40 Å and 2/3 at 4.16 Å", "energy_meV_per_magnetic_atom": 236}]}, "structure": {"cell": {"a": 6.801}, "sites": [["Ti", "4a", 0, 0, 0], ["Mo", "4c", 0.25, 0.25, 0.25], ["Fe", "16e", 0.6247, 0.6247, 0.6247]], "relaxed_in": "r²SCAN", "starting_structure": "a calculated one from the Alexandria database"}, "ground_state": {"method": "r²SCAN", "program": "dft", "energy_above_hull_meV_per_atom": 123}, "notes_on_the_results": {"notes": ["By their coarse meshes of k-points, the list's energies can be several meV off.", "The opposed moments on Ti are too small to count in the order's name, and over 0.5 μB they would make it ferrimagnetic.", "This is the lowest state found from nine collinear starts. The list's distances and energies, per Fe, are from rougher runs with fewer k-points, on the structure relaxed from parallel spins. With the two compared states relaxed and with the full k-points, the best other state lies 24 meV per Fe higher. The list leaves out further states, from +83 up."]}}